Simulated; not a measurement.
{"formula": "TaB2", "space_group": "P6/mmm", "property": "dilute substitutional solute", "of": {"solute": "Sr", "on_the_site_of": "Ta"}, "method": {"name": "r²SCAN supercell, relaxed in a fixed cell and corrected for its strain", "program": "dft", "known_error": "In pure non-magnetic metals, plain r²SCAN missed 22 measured heats of solution by 0.13 eV on average and up to 0.5, 32 changes of volume by 0.6 Å³ and up to 3.8, with transition metals' the worst, and 18 bindings with a vacancy by 0.07 eV and up to 0.2, and all three heats at saturation were 0.3 to 0.7 eV too high; no compound was checked."}, "notes": ["One atom of Sr took the place of one of Ta in a supercell of 81 atoms that repeats every 9.3 Å, and the atoms were relaxed in the fixed cell.", "No site between the atoms was calculated. Each relaxation kept its starting symmetry, so a lower form with less would have been missed. Zero-point motion and the entropy of vibrations are left out.", "The values leave out spin–orbit coupling."], "caution": "Some of these results are doubtful; see the notes after them.", "values": {"replaces": "Ta", "heat_of_solution_from_its_element_eV": 1.81, "chemical_potential_of_the_replaced_atom_for_that_heat_from_its_element_eV": -1.32, "heat_of_solution_at_saturation_eV": 2.76, "change_of_volume_Å3_per_solute_atom": 9.3, "strongest_binding_with_a_neighbouring_vacancy_eV": -0.53, "that_vacancy_is_of": "B"}, "structure": {"cell": {"a": 3.09, "c": 3.306}, "sites": [["Ta", "1a", 0, 0, 0], ["B", "2d", "1/3", "2/3", 0.5]], "relaxed_in": "r²SCAN", "starting_structure": "a measured one from the Crystallography Open Database"}, "ground_state": {"method": "r²SCAN", "program": "dft", "energy_above_hull_meV_per_atom": 65, "magnetic_order": "none"}, "notes_on_the_results": {"notes": ["Its heat of solution on Ta is 1.81 eV, counted from fcc Sr (space group Fm-3m, ferromagnetic in r²SCAN, unlike the real metal; the moments lower it by about 8 meV per atom). That is for the growth of the host that favours the solute most, with a chemical potential, counted from the element at 0 K, of −1.32 eV for Ta, in equilibrium with solid Ta₅B₁₂ from our own calculations. At saturation the heat on Ta is 2.76 eV, with chemical potentials, counted from the elements at 0 K, of −0.95 eV for Sr and −1.32 eV for Ta, in equilibrium with solid Ta₃B₄ from the Materials Project and solid SrB₆ from the Materials Project. The higher that is, the less dissolves there. The other elements' sites weren't calculated, and may be cheaper. The host lies 65 meV per atom above its competing phases, which set the chemical potentials. Its own atoms' are on average that much higher, and one element's may be several times that, which would shift the heats.", "Relaxing moves the nearest atoms: 12 B by 0.07 Å outwards on average. By the cell's stress and the host's bulk modulus, each atom of Sr would swell the crystal by 9.3 Å³, or 102% of a mean atom's volume. For the fixed cell's strain, 0.07 eV has been taken off its energy there. For so large a misfit, larger cells changed the heats by up to 0.2 eV in our tests. No moment was put on the solute.", "Its binding energy with a vacancy of B at 2.43 Å is −0.53 eV, so they repel. There the Sr, which is on Ta, moves 0.12 Å towards the empty site. With other neighbours it is −0.54 eV for Ta at 3.31 Å and −0.62 eV for Ta at 3.09 Å. Each is counted from the solute and the vacancy in cells of their own, with every cell corrected for its strain. A lone vacancy takes −1.26 eV on Ta and −1.06 eV on B, in the growth for which the heat of solution is given."]}, "run_times": {"this_property": ["Choice of a supercell: 3 s on 16 vCPUs (AMD EPYC).", "r²SCAN single point, 3 runs (3 atoms, 7,938 k-points): 9 to 10 s each on 4 vCPUs, summing to 29 s.", "r²SCAN single point, 12 runs: from 28 s (81 atoms, 3×3×3 k-mesh, spin-polarised) to 5.8 min (80 atoms, 294 k-points) on 16 vCPUs, summing to 21 min.", "r²SCAN relaxation in a fixed cell, 12 runs (3×3×3 k-mesh): from 18 s (81 atoms, 4 steps) to 57 s (80 atoms, 6 steps) on 16 vCPUs (AMD EPYC), summing to 7.3 min.", "Together these used 7.5 vCPU-hours.", "Its runs, timed or not, include those on the perfect crystal, but not any shared ones behind its elements' energies and its competing phases."]}}